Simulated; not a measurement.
{"formula": "SrCaNi3", "space_group": "P3m1", "property": "relaxed structure and formation energy", "method": {"name": "r²SCAN+rVV10", "program": "dft", "known_error": "On layered crystals in our tests, it missed measured formation enthalpies by 0.08 eV per atom and volumes by 1.9% on average. Its competing phases and elements may have used any of our builds. Put on one zero, their energies agreed within 0.13 meV per atom in nine of ten, but about one magnetic run in fifty ended in another state."}, "notes": ["A learned potential took the relaxation's first steps, and DFT finished it. No distortion of lower symmetry was looked for, except any that an order of spins or orbitals brings, so the crystal may be unstable against one.", "The hull is built from a list of measured and predicted phases of these elements, in the same method. Most of those were relaxed by a learned potential and then loosely by DFT, which in a few left the potential's cell as it was.", "In our tests the cohesive energies of 22 transition metals missed by 0.4 eV per atom on average, and a compound carries its elements' errors in proportion.", "The states at the Fermi level are averaged over about 0.1 eV.", "A label such as Ni1 counts that element's sites, in the structure's order.", "Our list of phases has no other structure of this formula, so none was compared."], "caution": "Some of these results are doubtful; see the notes after them.", "structure": {"cell": {"a": 4.02, "c": 8.318}, "sites": [["Sr", "1a", 0, 0, 0], ["Ca", "1b", "1/3", "2/3", 0.4392], ["Ni", "1a", 0, 0, 0.6663], ["Ni", "1b", "1/3", "2/3", 0.7533], ["Ni", "1c", "2/3", "1/3", 0.7067]], "relaxed_in": "r²SCAN+rVV10", "before_relaxation": {"source": "a calculated one from the Open Quantum Materials Database", "space_group": "P3m1", "cell": {"a": 4.069, "c": 8.283}, "sites": [["Sr", "1a", 0, 0, 0], ["Ca", "1b", "1/3", "2/3", 0.4354], ["Ni", "1a", 0, 0, 0.6606], ["Ni", "1b", "1/3", "2/3", 0.7535], ["Ni", "1c", "2/3", "1/3", 0.7049]]}}, "values": {"formation_energy_eV_per_atom": -0.04, "energy_above_hull_meV_per_atom": 43, "cohesive_energy_eV_per_atom": 3.82, "band_gap_eV": 0.0, "states_at_fermi_level_per_eV_per_atom": 0.66, "unenhanced_sommerfeld_coefficient_mJ_per_K2_per_mol_of_atoms": 1.55, "density_g_per_cm3": 4.33, "volume_Å3_per_atom": 23.28, "magnetic_order": "ferromagnetic", "kind_of_order_is_decided_in_this_method": false, "net_moment_μB_per_formula_unit": 0.59, "dimensions_of_bonding": 2, "is_polar": true, "nearest_neighbours_Å": {"Ni–Ni": 2.35, "Ca–Ni": 2.61, "Sr–Ni": 2.78}, "neighbours": {"Sr": "7 Ni (1 at 2.78, 3 at 3.10 and 3 at 3.37 Å)", "Ca": "7 Ni (1 at 2.61, 3 at 2.99 and 3 at 3.22 Å)", "Ni1": "6 Ni (3 at 2.35 and 3 at 2.43 Å), 1 Sr at 2.78 Å and 3 Ca at 2.99 Å", "Ni2": "6 Ni (3 at 2.35 and 3 at 2.43 Å), 1 Ca at 2.61 Å and 3 Sr at 3.10 Å", "Ni3": "6 Ni at 2.35 Å, 3 Ca at 3.22 Å and 3 Sr at 3.37 Å [distorted icosahedron]"}, "lowest_mixture_of_other_formulas": [{"formula": "CaNi3", "space_group": "R-3m", "share_of_atoms": 0.8, "formation_energy_eV_per_atom": -0.104, "structure_is_from": "the Materials Project"}, {"formula": "Sr", "share_of_atoms": 0.2}], "energy_above_that_mixture_meV_per_atom": 43}, "notes_on_the_results": {"notes": ["The strongest bonds, judged by their lengths, form layers, and the shortest contact between those is Sr–Ca at 4.33 Å.", "The formation energy is relative to fcc Sr (ferromagnetic in r²SCAN+rVV10, unlike the real metal; the moments lower that metal by about 8 meV per Sr atom), fcc Ca and ferromagnetic fcc Ni.", "The relaxed crystal is itself among the listed phases, one from OQMD.", "The magnetic order is undecided, since the lowest states are too close to rank with confidence. DFT often gives a metal weak moments that the real one lacks, so this one's may not be real.", "The Sr–Ca contact of 4.33 Å isn't counted as a bond, but is at most 5% longer than the mean of the bonds in the metals Sr and Ca, so the crystal's bonding may well be three-dimensional after all."]}, "run_times": {"relaxation_and_ground_state": ["The learned potential PET-OMat, first guess at the structure, which DFT may not use (5 atoms): 8 s on 4 vCPUs (AMD EPYC).", "r²SCAN+rVV10 single point, 10 runs (5 atoms): from 8 s (450 k-points, light settings) to 20 s (450 k-points, spin-polarised, light settings) on 4 vCPUs (AMD EPYC), summing to 2.4 min.", "r²SCAN+rVV10 single point, 12 runs (10 atoms, spin-polarised, light settings): from 8 s (225 k-points) to 20 s (250 k-points) on 16 vCPUs (AMD EPYC), summing to 2.9 min.", "r²SCAN+rVV10 relaxation (5 atoms, 405 k-points, 6 steps): 18 s on 4 vCPUs (AMD EPYC).", "r²SCAN+rVV10 relaxation, 5 runs: from 12 s (5 atoms, 882 k-points, 5 steps) to 32 s (5 atoms, 882 k-points, spin-polarised, 6 steps) on 16 vCPUs (AMD EPYC), summing to 1.7 min.", "r²SCAN+rVV10 single point with band energies (5 atoms, 882 k-points, bands at 202 k-points, spin-polarised): 25 s on 16 vCPUs (AMD EPYC).", "Together these used 91 vCPU-minutes."]}}